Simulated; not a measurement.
{"formula": "YbSc3(BO3)4", "space_group": "P-1", "property": "relaxed structure and formation energy", "method": {"name": "r²SCAN", "program": "dft", "known_error": "On oxides and halides in our tests, it missed measured formation enthalpies by 0.07 eV per atom and volumes by 1% on average. Its competing phases and elements may have used any of our builds. Put on one zero, their energies agreed within 0.13 meV per atom in nine of ten, but about one magnetic run in fifty ended in another state."}, "notes": ["A learned potential took the relaxation's first steps, and DFT finished it. No distortion of lower symmetry was looked for, except any that an order of spins or orbitals brings, so the crystal may be unstable against one.", "The values with spin–orbit coupling rest on a further run, with no atom moved and the spins started along c. All the others leave it out.", "The hull is built from a list of measured and predicted phases of these elements, in the same method. Most of those were relaxed by a learned potential and then loosely by DFT, which in a few left the potential's cell as it was.", "In our tests the cohesive energies of 22 transition metals missed by 0.4 eV per atom on average, and a compound carries its elements' errors in proportion.", "A label such as Sc1 counts that element's sites, in the structure's order.", "r²SCAN binds trivalent Yb too weakly, by about 0.6 eV for each Yb atom beyond its usual error, and divalent YbCl₂ by 0.4, in our tests against measurement. It also puts Yb's filled 4f levels too high, which narrows the gap of a compound of divalent Yb or closes it.", "Beside the open 4f shell of trivalent Ce, Eu or Yb, the gap in r²SCAN usually opens at the 4f levels, and was 4 to 8 times too narrow in our tests on five oxides.", "With spin–orbit coupling a gap in r²SCAN is usually too narrow, so it needn't be nearer the real one than the gap without.", "r²SCAN can choose the wrong magnetic order, or give one to a crystal that really has none."], "caution": "Some of these results are doubtful; see the notes after them.", "structure": {"cell": {"a": 4.801, "b": 5.872, "c": 7.607, "alpha": 104.98, "beta": 90.14, "gamma": 90.26}, "sites": [["Yb", "1a", 0, 0, 0], ["Sc", "1b", 0, 0, 0.5], ["Sc", "1e", 0.5, 0.5, 0], ["Sc", "1h", 0.5, 0.5, 0.5], ["B", "2i", 0.0025, 0.4955, 0.7471], ["B", "2i", 0.4977, 0.9973, 0.2573], ["O", "2i", 0.1434, 0.3542, 0.6018], ["O", "2i", 0.1518, 0.6314, 0.8917], ["O", "2i", 0.2116, 0.9965, 0.2603], ["O", "2i", 0.285, 0.4953, 0.2503], ["O", "2i", 0.3531, 0.8537, 0.6047], ["O", "2i", 0.3676, 0.1485, 0.8879]], "relaxed_in": "r²SCAN", "before_relaxation": {"source": "a guess, made by putting other elements into another crystal's structure, and relaxing or resizing it with learned potentials", "space_group": "P-1", "cell": {"a": 4.8, "b": 5.902, "c": 7.619, "alpha": 105.25, "beta": 90.08, "gamma": 90.01}, "sites": [["Yb", "1a", 0, 0, 0], ["Sc", "1b", 0, 0, 0.5], ["Sc", "1e", 0.5, 0.5, 0], ["Sc", "1h", 0.5, 0.5, 0.5], ["B", "2i", 0.0012, 0.4958, 0.7473], ["B", "2i", 0.4985, 0.9963, 0.2565], ["O", "2i", 0.1435, 0.3541, 0.602], ["O", "2i", 0.1493, 0.6322, 0.8926], ["O", "2i", 0.2121, 0.9943, 0.2592], ["O", "2i", 0.2866, 0.4943, 0.2505], ["O", "2i", 0.3533, 0.8541, 0.6052], ["O", "2i", 0.3651, 0.1499, 0.889]]}}, "values": {"formation_energy_eV_per_atom": -3.23, "energy_above_hull_meV_per_atom": 12, "cohesive_energy_eV_per_atom": 6.88, "band_gap_eV": 0.9, "density_g_per_cm3": 4.35, "volume_Å3_per_atom": 10.36, "magnetic_order": "ferromagnetic", "kind_of_order_is_decided_in_this_method": false, "net_moment_μB_per_formula_unit": 1.0, "formation_energy_with_spin_orbit_eV_per_atom": -3.236, "band_gap_with_spin_orbit_eV": 0.77, "dimensions_of_bonding": 3, "is_polar": false, "nearest_neighbours_Å": {"B–O": 1.37, "Sc–O": 2.08, "Yb–O": 2.23}, "neighbours": {"Yb": "6 O at 2.23 Å [YbO₆ octahedron, angles 86 to 94°]", "Sc1 and Sc2": "6 O at 2.08 to 2.17 Å [ScO₆ octahedron, angles 87 to 93°]", "Sc3": "6 O (2 at 2.14 and 4 at 2.15 Å) [ScO₆ octahedron]", "B1 and B2": "3 O at 1.37 to 1.38 Å", "O1, O4 and O5": "1 B at 1.38 Å and 2 Sc at 2.13 to 2.17 Å", "O2, O3 and O6": "1 B at 1.37 to 1.38 Å, 1 Sc at 2.08 to 2.11 Å and 1 Yb at 2.23 Å"}, "shortest_distances_of_other_pairs_Å": {"Yb–Sc": 3.78, "Sc–Sc": 3.78}, "lowest_mixture_of_other_formulas": [{"formula": "ScBO3", "space_group": "R-3c", "share_of_atoms": 0.75, "formation_energy_eV_per_atom": -3.273, "structure_is_from": "the Materials Project"}, {"formula": "YbBO3", "space_group": "C2/c", "share_of_atoms": 0.25, "formation_energy_eV_per_atom": -3.151, "structure_is_by_analogy": true}], "energy_above_that_mixture_meV_per_atom": 12}, "notes_on_the_results": {"notes": ["The lowest orders that were compared lie within 1 meV per magnetic atom of each other, so in this method the crystal would order only below about 10 K, if at all, unless other pairs of spins couple more strongly.", "Through its 6 O, Yb shares corners with 6 Sc and 6 B. Through its 6 O, Sc1 shares corners with 2 Yb, 4 Sc (Sc–O–Sc 124 to 125°) and 6 B. Through its 6 O, Sc2 shares corners with 4 Yb, 2 Sc (Sc–O–Sc 123°) and 6 B. Through its 6 O, Sc3 shares corners with 6 Sc (Sc–O–Sc 123 to 125°) and 6 B. Through its 3 O, B1 shares corners with 1 Yb and 5 Sc. Through its 3 O, B2 shares corners with 2 Yb and 4 Sc.", "The formation energy is relative to fcc Yb, hcp Sc (ferromagnetic in r²SCAN, unlike the real metal; the moments lower that metal by about 40 meV per Sc atom), α-rhombohedral B and O₂ molecules.", "Learned potentials relaxed some other structures of this formula and put them higher, and DFT didn't calculate them, so one may still be lower. The nearest is in space group R32, and is estimated to lie about 20 meV per atom higher.", "The relaxed crystal is itself among the listed phases, one built by analogy with a form of TbSc₃B₄O₁₂.", "The magnetic order is undecided, since the lowest states are too close to rank with confidence.", "The gap depends on the order: in r²SCAN and on the same k-points, another state, with opposed spins and no net moment, has a gap that is 0.07 eV wider.", "Whether the band gap is direct is left open, since the calculated cell is nearly 2 copies of a smaller one, whose bands it folds together."]}, "run_times": {"relaxation_and_ground_state": ["The learned potential PET-MAD, first guess at the structure, which DFT may not use (20 atoms): 14 s on 4 vCPUs (Intel Xeon).", "r²SCAN single point, 13 runs (spin-polarised): from 13 s (20 atoms, 48 k-points) to 57 s (40 atoms, 112 k-points) on 16 vCPUs, summing to 7.7 min.", "r²SCAN single point (20 atoms, 64 k-points, light settings): 12 s on 4 vCPUs (AMD EPYC).", "r²SCAN relaxation (20 atoms, 90 k-points, spin-polarised, 5 steps): 19 s on 16 vCPUs (AMD EPYC).", "r²SCAN single point with band energies, 3 runs (20 atoms, spin-polarised): from 14 s (64 k-points, bands at 16 k-points) to 53 s (224 k-points, bands at 294 k-points) on 16 vCPUs, summing to 1.8 min.", "r²SCAN+SOC single point with band energies, 2 runs (20 atoms, 64 k-points): 33 s (bands at 16 k-points) and 48 s (with a search for the band edges over many further k-points) on 16 vCPUs (AMD EPYC).", "Together these used 3.0 vCPU-hours."]}}